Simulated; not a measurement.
{"formula": "Mg3Zn3Ga8", "space_group": "Immm", "property": "Bader charges", "method": {"name": "r²SCAN, with Bader's analysis of the density", "program": "our DFT code", "known_error": "In our tests on over 100 crystals, our DFT code's and VASP's mean charges of an element differed by 0.01 e in the median, and by about 0.3 e at most, in perchlorates, where our DFT code's match a calculation with all the electrons."}, "notes": ["Sites are numbered by element in the order of the structure's list, and are given only where an element's atoms differ by 0.05 e or more.", "A Bader charge is not an oxidation state: in a salt it's usually smaller, and in an alloy it also counts how the atoms share the space.", "Our own script averages the atoms' charges, and gives any maximum of the density on a bond between two like atoms of a non-metal or metalloid to those atoms.", "Electrons between the atoms, as in an electride, count as an atom's unless the density has a maximum there."], "values": {"mean_charges_e": {"Mg": 1.56, "Zn": -0.19, "Ga": -0.51}, "charges_of_unlike_sites_e": {"Ga1": -0.35, "Ga2": -0.68}, "mean_basin_volumes_Å3": {"Mg": 7.1, "Zn": 16.8, "Ga": 21.6}}, "structure": {"cell": {"a": 4.098, "b": 9.907, "c": 12.054}, "sites": [["Mg", "2a", 0, 0, 0], ["Mg", "4i", 0, 0, 0.2982], ["Zn", "2d", 0.5, 0, 0.5], ["Zn", "4h", 0, 0.1736, 0.5], ["Ga", "8l", 0, 0.2926, 0.1448], ["Ga", "8l", 0, 0.3725, 0.3521]], "relaxed_in": "r²SCAN", "starting_structure": "a calculated one from the Alexandria database"}, "ground_state": {"method": "r²SCAN", "program": "our DFT code", "energy_above_hull_meV_per_atom": 50, "magnetic_order": "none"}, "run_times": {"this_property": ["Our DFT code, r²SCAN single point with Bader charges (14 atoms, 375 k-points): 19 s on 16 vCPUs (AMD EPYC)."]}}